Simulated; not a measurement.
{"formula": "Pd6GaGe", "space_group": "P4/mmm", "property": "optical response and colour of a metal", "method": {"name": "r²SCAN", "program": "dft", "known_error": "In our tests on 21 metals, its reflectance near 633 nm missed the measured one by 4 percentage points in the median, but by 19 to 28 in copper, TiN and AuAl₂, and in an earlier test by 38 in VN."}, "notes": ["The spectrum is that of independent particles, without local fields or spin–orbit coupling. The free electrons' damping isn't calculated, but taken as 0.1 eV. The transitions between bands are smeared by 0.1 eV, and their lifetimes, which would smooth peaks and dips, are left out.", "A reflectance is a flat surface's at normal incidence, and the colour is that of its mirror reflection in daylight. They and ε are means over polarisations. The film is free-standing and has that mean ε, and the sunlight is AM1.5G. The sphere is far smaller than the wavelength, and a value for a range is a mean over photon energy.", "The lowest plasmon is taken as the first energy at which ε₁ rises through zero with an ε₂ under 2, or under 5 if that zero is sharp."], "values": {"unscreened_plasma_energy_of_free_electrons_eV": 3.69, "least_unscreened_plasma_energy_over_polarisations_eV": 3.59, "polarisation_of_plasmon_and_onset": "none, as they are those of the mean ε", "lowest_plasmon_eV": null, "interband_onset_eV": null, "reflectance_percent": {"450 nm": 64, "550 nm": 68, "633 nm": 65, "650 nm": 65}, "permittivity_at_633_nm": {"ε1": -1.9, "ε2": 41}, "interband_ε2": {"0.5 eV": 35, "0.75 eV": 28, "1 eV": 27, "1.25 eV": 39, "1.5 eV": 47, "2 eV": 41, "3 eV": 16, "5 eV": 5.2}, "plasmonic_quality_−ε1/ε2_at_633_nm": 0.05, "colour_CIELAB": {"L*": 86, "a*": -2, "b*": 3, "C*": 4}, "sunlight_absorbed_by_an_opaque_piece_percent": 37, "daylight_through_a_10_nm_film_percent": 12, "width_of_hyperbolic_range_eV": 0.0, "absorption_of_a_small_sphere_in_water_um2_per_um3": {"400 to 700 nm": 11, "700 to 1350 nm": 2.7}, "mean_interband_ε2_from_800_to_2500_nm": 35}, "structure": {"cell": {"a": 3.888, "c": 7.79}, "sites": [["Pd", "1a", 0, 0, 0], ["Pd", "1b", 0, 0, 0.5], ["Pd", "4i", 0, 0.5, 0.2501], ["Ga", "1c", 0.5, 0.5, 0], ["Ge", "1d", 0.5, 0.5, 0.5]], "relaxed_in": "r²SCAN", "starting_structure": "a guess, made by putting other elements into a structure that a learned potential had relaxed, and scaling its cell"}, "ground_state": {"method": "r²SCAN", "program": "dft", "energy_above_hull_meV_per_atom": 75, "magnetic_order": "none"}, "notes_on_the_results": {"notes": ["The free electrons' plasma energy is 3.69 eV (3.7 across c and 3.6 along c). The mean ε₁ first rises through zero at 0.60 eV, but with an ε₂ of 43 that is too damped to count as a plasmon. The mean ε has no plasmon up to 24 eV.", "Up to 8 eV, the mean ε₂ of the transitions between bands has a local peak of 49 at 1.4 eV. It is already over 1 at 0.3 eV, the lowest energy that is looked at, so no onset is given.", "The absorption of a small sphere of it in water has no strong, clear peak between 0.5 and 5 eV, but rises to 94 μm² per μm³ by 5 eV. The sphere's plasmon needs ε₁ near −3.5 and a small ε₂.", "From 0.58 eV to 0.70 eV, ε₁ is negative for one polarisation and positive for another, and that is the widest of several such stretches. But to count as hyperbolic it has to be larger in size than ε₂ in both, and no such range is 0.05 eV wide. Within that stretch it comes nearest at 0.64 eV, where ε is 3.0 + 37i across c and −2.6 + 46i along c.", "The remaining notes are on the crystal's structure and ground state.", "Another structure of this formula, one built by analogy with a form of Pt₆GaGe, in space group I-42m, lies 61 meV per atom below the crystal."]}, "run_times": {"this_property": ["r²SCAN single point with independent-particle optics (8 atoms, 486 k-points, 136 bands, k·p interpolation between the k-points): 88 s on 4 vCPUs (Intel Xeon)."]}}